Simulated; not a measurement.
{"formula": "La2Pd4InSb3", "space_group": "P-4m2", "property": "plasma frequency and Fermi velocity", "method": {"name": "r²SCAN", "program": "The DFT code and BoltzTraP2 26.3.1", "known_error": "In our tests on 28 metals, its plasma frequencies missed the measured ones by 13% in the median and were mostly too high, most of all in the magnets Fe and FeSn, at 1.7 and 2.6 times the measured."}, "notes": ["BoltzTraP2 interpolated the bands from 594 irreducible k-points. The sums over the Fermi surface are at 300 K, without spin–orbit coupling. The plasma frequency is Drude's, unscreened. All electrons are taken to have one mean free path λ, which isn't calculated. Correlations that make electrons heavier are left out."], "structure": {"cell": {"a": 4.537, "c": 11.022}, "sites": [["La", "2g", 0, 0.5, 0.2375], ["Pd", "1a", 0, 0, 0], ["Pd", "1b", 0.5, 0.5, 0], ["Pd", "2g", 0, 0.5, 0.6334], ["In", "1c", 0.5, 0.5, 0.5], ["Sb", "1d", 0, 0, 0.5], ["Sb", "2g", 0, 0.5, 0.8692]], "relaxed_in": "r²SCAN", "starting_structure": "a calculated one from the Alexandria database"}, "values": {"plasma_frequency_eV": 3.97, "rms_fermi_velocity_1e5_m_per_s": 5.96, "resistivity_times_mean_free_path_1e-16_ohm_m2": 19.6, "lowest_plasma_frequency_eV": 3.31, "highest_plasma_frequency_eV": 4.27, "resistivity_times_mean_free_path_along_best_axis_1e-16_ohm_m2": 17.0, "resistivity_times_mean_free_path_along_worst_axis_1e-16_ohm_m2": 28.8}, "ground_state": {"method": "r²SCAN", "program": "dft", "energy_above_hull_meV_per_atom": 12, "magnetic_order": "none"}, "notes_on_the_results": {"notes": ["The plasma frequency is 4.27 eV in the ab plane and 3.31 along c, with a root mean square of 3.97. On their own k-mesh, these sums have 0.39 states per eV and atom at the Fermi level.", "The resistivity times λ is 17.0 × 10⁻¹⁶ Ω m² in the ab plane and 28.8 along c, with a harmonic mean of 19.6."]}, "run_times": {"this_property": ["r²SCAN single point with band energies (10 atoms, 196 k-points, bands at 42 k-points): 32 s on 4 vCPUs (AMD EPYC).", "r²SCAN single point with band energies, 6 runs (10 atoms, 196 k-points): from 15 s (bands at 105 k-points) to 42 s (bands at 320 k-points) on 16 vCPUs (AMD EPYC), summing to 3.1 min.", "BoltzTraP2, band interpolation and Boltzmann transport, 4 runs (10 atoms, 5 bands): from 3 s (42 irreducible k-points) to 10 s (594 irreducible k-points) on 4 vCPUs (AMD EPYC), summing to 21 s.", "Together these used 54 vCPU-minutes."]}}